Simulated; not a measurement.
{"series": "Fe on Si's site in different crystals, at a charge of 0, as a scatterer of heat", "what_changes": "the host, in order of its own conductivity", "about": "These values are gathered from the members' own records, and the series may have further members that aren't given here. A pair of members is compared in the methods that have both. The methods disagree on it if two put it in opposite orders, each by more than any stated margin, and it's otherwise too close to tell if one is within that margin. Signs are counted likewise. A percentage is null where the mean size is within the margin. Agreement between methods doesn't show that they're right.", "quantities": [{"quantity": "the thermal resistivity that 1e20 defects per cm³ add at 300 K, in m K/kW", "methods_and_checks": ["Each value is from VASP's force constants in that method, our T-matrix for one defect, and phono3py's Boltzmann equation, with our own sum over the three lowest branches. HSE06 and PBEsol take part of their force constants from r²SCAN, so the three aren't independent. Scattering by free carriers is left out, and for dopants that give them the measured added resistivity is typically four times r²SCAN's. For other impurities r²SCAN's is typically off by a factor of 1.6, either way. Both missed our pass mark of 1.5. Defects nearly always lower the conductivity, so the tally of signs says little here."], "members": [{"member": "4H-SiC", "note": "It's at 2b (0.3333, 0.6667, 0.25).", "r²SCAN": 1.83, "HSE06": 1.71, "PBEsol": 1.99}, {"member": "3C-SiC", "r²SCAN": 1.67, "HSE06": 1.6, "PBEsol": 1.88}], "agreement": {"all methods": {"on_each_member's_sign": {"agree": 2, "disagree": 0}, "on_each_pair's_order": {"agree": 1, "disagree": 0}}, "HSE06 against r²SCAN": {"on_each_member's_sign": {"agree": 2, "disagree": 0}, "on_each_pair's_order": {"agree": 1, "disagree": 0}, "mean_difference": -0.095, "mean_absolute_difference_as_percent_of_the_mean_size": 5.4, "mean_absolute_difference_in_changes_between_members_as_percent_of_their_mean_size": 31.3}, "PBEsol against r²SCAN": {"on_each_member's_sign": {"agree": 2, "disagree": 0}, "on_each_pair's_order": {"agree": 1, "disagree": 0}, "mean_difference": 0.185, "mean_absolute_difference_as_percent_of_the_mean_size": 10.6, "mean_absolute_difference_in_changes_between_members_as_percent_of_their_mean_size": 31.2}}}, {"quantity": "the fall in the conductivity, as a mean over directions, at 300 K with 1e20 defects per cm³, in per cent", "methods_and_checks": ["Each value is from VASP's force constants in that method, our T-matrix for one defect, and phono3py's Boltzmann equation, with our own sum over the three lowest branches. HSE06 and PBEsol take part of their force constants from r²SCAN, so the three aren't independent. Scattering by free carriers is left out, and for dopants that give them the measured added resistivity is typically four times r²SCAN's. For other impurities r²SCAN's is typically off by a factor of 1.6, either way. Both missed our pass mark of 1.5. Defects nearly always lower the conductivity, so the tally of signs says little here."], "members": [{"member": "4H-SiC", "note": "It's at 2b (0.3333, 0.6667, 0.25).", "r²SCAN": 42.9, "HSE06": 43.7, "PBEsol": 45.2}, {"member": "3C-SiC", "r²SCAN": 44.4, "HSE06": 45.3, "PBEsol": 46.5}], "agreement": {"margin": 1.0, "all methods": {"on_each_member's_sign": {"agree": 2, "disagree": 0}, "on_each_pair's_order": {"agree": 1, "disagree": 0}}, "HSE06 against r²SCAN": {"on_each_member's_sign": {"agree": 2, "disagree": 0}, "on_each_pair's_order": {"agree": 1, "disagree": 0}, "mean_difference": 0.85, "mean_absolute_difference_as_percent_of_the_mean_size": 1.9, "mean_absolute_difference_in_changes_between_members_as_percent_of_their_mean_size": 6.7}, "PBEsol against r²SCAN": {"on_each_member's_sign": {"agree": 2, "disagree": 0}, "on_each_pair's_order": {"agree": 1, "disagree": 0}, "mean_difference": 2.2, "mean_absolute_difference_as_percent_of_the_mean_size": 5.0, "mean_absolute_difference_in_changes_between_members_as_percent_of_their_mean_size": 13.3}}}, {"quantity": "the guest's mean stiffness against being moved alone, as a change in per cent from that of the atom that it replaces", "methods_and_checks": ["Each value is from VASP's force constants in that method, our T-matrix for one defect, and phono3py's Boltzmann equation, with our own sum over the three lowest branches. HSE06 and PBEsol take part of their force constants from r²SCAN, so the three aren't independent. Scattering by free carriers is left out, and for dopants that give them the measured added resistivity is typically four times r²SCAN's. For other impurities r²SCAN's is typically off by a factor of 1.6, either way. Both missed our pass mark of 1.5."], "members": [{"member": "4H-SiC", "note": "It's at 2b (0.3333, 0.6667, 0.25).", "r²SCAN": -12.0, "HSE06": -9.0, "PBEsol": -13.0}, {"member": "3C-SiC", "r²SCAN": -12.0, "HSE06": -9.0, "PBEsol": -14.0}], "agreement": {"margin": 2.0, "all methods": {"on_each_member's_sign": {"agree": 2, "disagree": 0}, "on_each_pair's_order": {"agree": 0, "disagree": 0, "too_close_to_tell": 1}}, "HSE06 against r²SCAN": {"on_each_member's_sign": {"agree": 2, "disagree": 0}, "on_each_pair's_order": {"agree": 0, "disagree": 0, "too_close_to_tell": 1}, "mean_difference": 3.0, "mean_absolute_difference_as_percent_of_the_mean_size": 25.0, "mean_absolute_difference_in_changes_between_members_as_percent_of_their_mean_size": null}, "PBEsol against r²SCAN": {"on_each_member's_sign": {"agree": 2, "disagree": 0}, "on_each_pair's_order": {"agree": 0, "disagree": 0, "too_close_to_tell": 1}, "mean_difference": -1.5, "mean_absolute_difference_as_percent_of_the_mean_size": 12.5, "mean_absolute_difference_in_changes_between_members_as_percent_of_their_mean_size": null}}}]}